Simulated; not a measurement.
{"formula": "AgCuGa2O4", "space_group": "P-6m2", "property": "self-trapping of a carrier as a small polaron", "of": {"carrier": "electron"}, "method": {"name": "r²SCAN supercell at one k-point, searched from several distortions in PBEsol, with the carrier's self-interaction avoided by taking its energy from an orbital of the distorted, neutral cell and its forces from a run with a twentieth of it", "program": "VASP 6.6.1, with our DFT code for the permittivities", "known_error": "In 34 cases in oxides and halides, of which only three were free holes, it agreed with measurement on whether a carrier traps itself."}, "notes": ["A starting distortion around a single atom was calculated for Ag and Ga, and for no other element.", "Only a few of the crystal's bonds and sites were distorted, so a trap elsewhere isn't ruled out.", "The remaining notes are on the crystal's structure and ground state.", "r²SCAN binds monovalent Cu in oxides too weakly against divalent Cu and the metal, by about 0.1 eV for each Cu atom in our test against measurement. So it makes Cu₂O unstable against CuO and Cu, though the real one is stable.", "r²SCAN puts Cu's and Ag's filled d levels too high, so such a compound's gap is typically 0.8 to 1.5 eV too narrow, and can close."], "structure": {"cell": {"a": 2.976, "c": 11.924}, "sites": [["Ag", "1a", 0, 0, 0], ["Cu", "1d", "1/3", "2/3", 0.5], ["Ga", "2i", "2/3", "1/3", 0.2605], ["O", "2g", 0, 0, 0.1763], ["O", "2h", "1/3", "2/3", 0.3449]], "relaxed_in": "r²SCAN", "starting_structure": "a calculated one from the Open Quantum Materials Database"}, "values": {"trapping_energy_eV": 0.0}, "ground_state": {"method": "r²SCAN", "program": "our DFT code", "energy_above_hull_meV_per_atom": 31, "magnetic_order": "none"}, "notes_on_the_results": {"notes": ["The supercell has 96 atoms, and its images lie 10.3 Å apart. In that cell, at one mean-value k-point, away from Γ, VASP relaxed three starting distortions with PBEsol, in which none bound the electron, and then the likeliest of them with r²SCAN. In r²SCAN, at that k-point, the undistorted cell's lowest empty orbital is 36% on Ag, 33% on O, 19% on Ga and 12% on Cu, counting only what lies within spheres about the atoms, which would miss much of it if it is s-like.", "No self-trapped electron was found. From the likeliest starting structure it spread too far to count as localised in both functionals, even when the forces that it exerts on the atoms were artificially increased. So the trapping energy is given as 0. A large polaron, wider than the cell, isn't ruled out."]}, "run_times": {"this_property": ["Our DFT code, r²SCAN single point (8 atoms, 128 k-points): 8 s on 4 vCPUs (AMD EPYC).", "Our DFT code, r²SCAN DFPT Γ-point phonons, permittivity and Born charges with their ground state (8 atoms, 363 k-points, further k-points of its own for the field's response): 34 s on 16 vCPUs (AMD EPYC)."]}}